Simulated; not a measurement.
{"formula": "CaWO4", "space_group": "P2_1/c", "property": "relaxed structure and formation energy", "method": {"name": "r²SCAN", "program": "dft", "known_error": "On oxides and halides in our tests, it missed measured formation enthalpies by 0.07 eV per atom and volumes by 1% on average. Its competing phases and elements may have used any of our builds. Put on one zero, their energies agreed within 0.13 meV per atom in nine of ten, but about one magnetic run in fifty ended in another state."}, "notes": ["A learned potential took the relaxation's first steps, and DFT finished it. No distortion of lower symmetry was looked for, except any that an order of spins or orbitals brings, so the crystal may be unstable against one.", "The values with spin–orbit coupling rest on a further run, with no atom moved. All the others leave it out.", "The hull is built from a list of measured and predicted phases of these elements, in the same method. Most of those were relaxed by a learned potential and then loosely by DFT, which in a few left the potential's cell as it was.", "In our tests the cohesive energies of 22 transition metals missed by 0.4 eV per atom on average, and a compound carries its elements' errors in proportion.", "A label such as O1 counts that element's sites, in the structure's order.", "The formation energy is relative to fcc Ca, bcc W and O₂ molecules.", "The gap in r²SCAN is typically 20 to 30% too narrow, by our tests."], "structure": {"cell": {"a": 5.855, "b": 4.983, "c": 5.572, "beta": 108.23}, "sites": [["Ca", "2a", 0, 0, 0], ["W", "2d", 0.5, 0, 0.5], ["O", "4e", 0.1941, 0.1431, 0.4031], ["O", "4e", 0.3954, 0.7207, 0.6969]], "relaxed_in": "r²SCAN", "before_relaxation": {"source": "a calculated one from the Alexandria database", "space_group": "P2_1/c", "cell": {"a": 5.968, "b": 5.035, "c": 5.676, "beta": 108.66}, "sites": [["Ca", "2a", 0, 0, 0], ["W", "2d", 0.5, 0, 0.5], ["O", "4e", 0.1945, 0.1471, 0.399], ["O", "4e", 0.3913, 0.723, 0.6958]]}}, "values": {"formation_energy_eV_per_atom": -2.734, "energy_above_hull_meV_per_atom": 141, "cohesive_energy_eV_per_atom": 6.3, "band_gap_eV": 1.7, "gap_is_direct": true, "least_direct_gap_eV": 1.7, "density_g_per_cm3": 6.19, "volume_Å3_per_atom": 12.87, "magnetic_order": "none", "formation_energy_with_spin_orbit_eV_per_atom": -2.725, "band_gap_with_spin_orbit_eV": 1.69, "least_direct_gap_with_spin_orbit_eV": 1.69, "dimensions_of_bonding": 3, "is_polar": false, "nearest_neighbours_Å": {"W–O": 1.84, "Ca–O": 2.27}, "neighbours": {"Ca": "6 O (2 at 2.27, 2 at 2.29 and 2 at 2.49 Å)", "W": "6 O (2 at 1.84, 2 at 1.95 and 2 at 1.98 Å) [WO₆ octahedron]", "O1": "1 W at 1.84 Å and 2 Ca at 2.27 and 2.29 Å", "O2": "2 W at 1.95 and 1.98 Å (144° apart) and 1 Ca at 2.49 Å"}, "shortest_distances_of_other_pairs_Å": {"Ca–W": 3.35, "Ca–Ca": 3.74, "W–W": 3.74}, "lowest_mixture_of_other_formulas": [{"formula": "Ca2WO5", "space_group": "P2_1/c", "share_of_atoms": 0.667, "formation_energy_eV_per_atom": -2.954, "structure_is_from": "the Materials Project"}, {"formula": "WO3", "space_group": "Pbcn", "share_of_atoms": 0.333, "formation_energy_eV_per_atom": -2.313, "structure_is_from": "the Materials Project"}], "energy_above_that_mixture_meV_per_atom": 6}, "measured": ["Measured on CaWO4 (scheelite, I41/a): density 6.01 g/cm³.", "Measured on CaWO4 (I41/a): density 6.12 g/cm³ (293 K).", "Measured on CaWO4 (I41/a): density 6.06 g/cm³ (phosphor).", "Measured on CaWO4 (I41/a): formation enthalpy -387 kcal/mol (298 K).", "Measured on CaWO4 (I41/a): formation enthalpy -1645 kJ/mol (298 K, Barin's thermochemical tables).", "Measured on CaWO4 (tetragonal, I41/a): formation enthalpy -1641 kJ/mol.", "Measured on CaWO4 (I41/a): volume 13.02 Å³/atom (298 K, diffraction).", "Measured on CaWO4 (I41/a): volume 13.03 Å³/atom (diffraction)."], "notes_on_the_results": {"notes": ["Through its 6 O, Ca shares edges with 2 W, and corners with 4 Ca (Ca–O–Ca 110°) and 4 W. Through its 6 O, W shares edges with 2 Ca, and corners with 4 Ca and 4 W (W–O–W 144°).", "The crystal lies 141 meV per atom above another structure of this formula, a measured one (COD 9009627) in space group I4_1/a. That structure has a formation energy of −2.876 eV per atom and 13.0 Å³ per atom, and is listed with 12 atoms in its primitive cell. On its own mesh of k-points, that structure's gap is 4.6 eV in r²SCAN.", "No moments survive from a start with parallel spins.", "The band gap is direct, at Γ."]}, "run_times": {"relaxation_and_ground_state": ["The learned potential PET-MAD, first guess at the structure, which DFT may not use (12 atoms): 14 s on 4 vCPUs (AMD EPYC).", "r²SCAN single point, 3 runs (12 atoms): from 10 s (36 k-points) to 17 s (252 k-points) on 4 vCPUs (AMD EPYC), summing to 43 s.", "r²SCAN relaxation (12 atoms, 60 k-points, 7 steps): 11 s on 4 vCPUs (AMD EPYC).", "r²SCAN single point with band energies (12 atoms, 60 k-points, bands at 126 k-points): 8 s on 16 vCPUs (AMD EPYC).", "r²SCAN single point with band energies (12 atoms, 60 k-points, bands at 15 k-points): 9 s on 4 vCPUs (AMD EPYC).", "r²SCAN+SOC single point with band energies (12 atoms, 36 k-points, bands at 11 k-points): 6 s on 16 vCPUs (AMD EPYC).", "Together these used 8.9 vCPU-minutes."]}}